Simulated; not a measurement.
{"formula": "GaAlO3", "space_group": "Pna2_1", "property": "point defect", "of": {"defect": "interstitial H"}, "method": {"name": "r²SCAN supercell at one k-point, searched from several starting structures in PBEsol, corrected for its size, and set against HSE06's band edges", "program": "VASP 6.6.1, with our DFT code for the band edges and the permittivity, and pydefect 0.10.1 for the correction", "known_error": "Hydrogen's levels were 0.07 eV from measured ones on average in eight semiconductors, though in wide gaps it came out deep where a shallow state is also seen; formation energies were 0.5 eV off for Schottky and Frenkel pairs, nearly all in halides, and a like calculation of neutral oxygen vacancies was 0.8 eV off."}, "notes": ["Charges from +1 to −1 were calculated, in a supercell of 80 atoms whose images lie 9.8 Å apart. There, at one mean-value k-point, away from Γ, VASP relaxed eleven defect structures with PBEsol, and then, with r²SCAN, the best at each charge that the defect held. A relaxation stops, often at its first step in the second functional, once it is predicted to gain under 4 meV more in the first or 8 meV in the second, and that gain is counted. One that runs out of steps may have up to 50 meV left. The size correction (after Kumagai and Oba) uses a static permittivity of 13.6 to 15.5 by axis.", "Only its likeliest places were calculated, so a lower one may have been missed. Only the nearest neighbours are listed, so longer bonds may be left out. HSE06 often makes so wide a gap too narrow, by a few tenths of an eV or, in the widest, by over 2 eV, so levels may lie further from one edge or both than is given, and one just inside the true gap may be missed. The edges' error also passes into the formation energies of charged states, and of those with a shallow or localised carrier.", "The remaining notes are on the crystal's structure and ground state.", "The gap in r²SCAN is typically 20 to 30% too narrow, by our tests."], "caution": "Some of these results are doubtful; see the notes after them.", "structure": {"cell": {"a": 4.94, "b": 8.513, "c": 9.063}, "sites": [["Ga", "4a", 0.1811, 0.1495, 0], ["Ga", "4a", 0.1848, 0.8421, 0.1862], ["Al", "4a", 0.1787, 0.4659, 0.2016], ["Al", "4a", 0.1888, 0.1576, 0.4093], ["O", "4a", 0.0175, 0.6793, 0.0592], ["O", "4a", 0.0301, 0.3359, 0.0597], ["O", "4a", 0.0372, 0.0126, 0.5605], ["O", "4a", 0.1491, 0.8308, 0.8223], ["O", "4a", 0.1511, 0.5073, 0.7909], ["O", "4a", 0.1685, 0.155, 0.7954]], "relaxed_in": "r²SCAN", "starting_structure": "a calculated one from the Materials Project"}, "values": {"host_band_gap_eV": 5.28, "stable_charges": [1, -1], "transition_levels": [{"charges": "+1/-1", "above_valence_band_eV": 4.73, "below_conduction_band_eV": 0.56}], "formation_energy_with_fermi_level_at_valence_band_top_eV": {"+1": -2.47, "-1": 6.98}, "formation_energy_with_fermi_level_in_mid_gap_eV": 0.17, "growth_for_these_energies": {"favours_the_defect": "most", "chemical_potentials_from_elements_at_0_K_eV": {"H": -0.71}, "in_equilibrium_with": ["H₂ gas at 1000 K and 1 bar"]}}, "ground_state": {"method": "r²SCAN", "program": "our DFT code", "energy_above_hull_meV_per_atom": 30, "magnetic_order": "none"}, "notes_on_the_results": {"notes": ["Aligned by the mean electrostatic potential, HSE06's valence-band top lies 0.87 eV below r²SCAN's, and its conduction-band bottom 0.26 eV above r²SCAN's, whose gap is 4.15 eV with the supercell's settings. Unless it is said below, a deep level stays put while those edges move, so its depth changes by that edge's shift.", "The level (+1/−1) takes more than one electron at once (negative U), and there the charge 0 lies 0.53 eV higher by a hydrogen-like estimate.", "At a charge of +1, it has 1 O at 1.04 Å. At a charge of −1, it has 3 Ga at 1.66 to 1.99 Å.", "H₂ is taken as no richer than at 1000 K and 1 bar, and all else is at 0 K. Steam and hydrogen's other gaseous compounds are counted only as solids at 0 K, so in a crystal that hydrogen reduces easily the true formation energy is higher. With the Fermi level less than 2.47 eV above the valence-band top its energy is below zero, so it would form until it had pushed the Fermi level back.", "Another form of this crystal is 3 meV per atom lower, so this one may be unstable to a distortion that this supercell can't hold."]}, "run_times": {"this_property": ["Our DFT code, r²SCAN single point (40 atoms, 24 k-points): 20 s on 4 vCPUs (AMD EPYC).", "Our DFT code, HSE06 single point with band energies (40 atoms, 16 k-points, bands at 1 k-point): 2.2 min on 16 vCPUs (AMD EPYC).", "Our DFT code, r²SCAN single point with band energies (40 atoms, 54 k-points, bands at 4 k-points): 14 s on 16 vCPUs (AMD EPYC).", "Our DFT code, r²SCAN DFPT Γ-point phonons, permittivity and Born charges with their ground state (40 atoms, 24 k-points, further k-points of its own for the field's response): 2.5 min on 16 vCPUs (AMD EPYC).", "pydefect, finite-size charge corrections, 17 runs: 2 to 3 s each on 4 vCPUs (AMD EPYC), summing to 45 s.", "Its runs, timed or not, include those on the perfect crystal, and any on an element, but not those behind its hull of competing phases."]}}